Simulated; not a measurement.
{"formula": "ZnSc2Te4", "space_group": "Fd-3m", "property": "plasma frequency and Fermi velocity", "method": {"name": "r²SCAN+rVV10", "program": "The DFT code and BoltzTraP2 26.3.1", "known_error": "In our tests on 28 metals, its plasma frequencies missed the measured ones by 13% in the median and were mostly too high, most of all in the magnets Fe and FeSn, at 1.7 and 2.6 times the measured."}, "notes": ["BoltzTraP2 interpolated the bands from 328 irreducible k-points. The sums over the Fermi surface are at 300 K, without spin–orbit coupling. The plasma frequency is Drude's, unscreened. All electrons are taken to have one mean free path λ, which isn't calculated. Correlations that make electrons heavier are left out."], "caution": "Some of these results are doubtful; see the notes after them.", "values": {"plasma_frequency_eV": 0.38, "rms_fermi_velocity_1e5_m_per_s": 2.2, "resistivity_times_mean_free_path_1e-16_ohm_m2": 844}, "structure": {"origin_choice": 2, "cell": {"a": 11.831}, "sites": [["Zn", "8a", 0.125, 0.125, 0.125], ["Sc", "16d", 0.5, 0.5, 0.5], ["Te", "32e", 0.2537, 0.2537, 0.2537]], "relaxed_in": "r²SCAN+rVV10", "starting_structure": "a calculated one from the Alexandria database"}, "ground_state": {"method": "r²SCAN+rVV10", "program": "dft", "energy_above_hull_meV_per_atom": 17, "magnetic_order": "none"}, "notes_on_the_results": {"notes": ["On their own k-mesh, these sums have 0.034 states per eV and atom at the Fermi level.", "In this method it has few carriers, whose number rests on a slight overlap of the bands, so these figures are only rough.", "The remaining notes are on the crystal's structure and ground state.", "The ground state's bands, in r²SCAN+rVV10, touch or overlap only slightly, and that functional can close a real gap."]}, "run_times": {"this_property": ["r²SCAN+rVV10 single point with band energies, 9 runs (14 atoms, 5×5×5 k-mesh): from 7 s (bands at 16 k-points) to 32 s (bands at 320 k-points) on 16 vCPUs (AMD EPYC), summing to 2.9 min.", "BoltzTraP2, band interpolation and Boltzmann transport, 5 runs (14 atoms, 4 bands): from 2 s (16 irreducible k-points) to 6 s (328 irreducible k-points) on 4 vCPUs (AMD EPYC), summing to 17 s.", "Together these used 48 vCPU-minutes."]}}